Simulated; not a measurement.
{"formula": "TlSnF7", "space_group": "P2_1/c", "property": "band gap", "method": {"name": "HSE06, without phonons or spin–orbit coupling, but for the values that name the coupling", "program": "dft"}, "notes": ["The change that spin–orbit coupling makes to the gap is from HSE06 made self-consistent with it."], "values": {"band_gap_eV": 4.19, "gap_type": "direct", "valence_top_at": "Γ", "conduction_bottom_at": "Γ", "least_direct_gap_eV": 4.19, "band_gap_with_spin_orbit_eV": 4.17, "least_direct_gap_with_spin_orbit_eV": 4.17}, "structure": {"cell": {"a": 8.75, "b": 5.446, "c": 11.926, "beta": 117.52}, "sites": [["Tl", "4e", 0.1855, 0.24, 0.2644], ["Sn", "4e", 0.271, 0.7391, 0.0428], ["F", "4e", 0.0183, 0.7441, 0.9505], ["F", "4e", 0.0394, 0.6051, 0.7297], ["F", "4e", 0.2646, 0.5463, 0.1819], ["F", "4e", 0.2642, 0.0755, 0.4574], ["F", "4e", 0.2827, 0.0315, 0.1436], ["F", "4e", 0.2922, 0.5618, 0.4137], ["F", "4e", 0.4764, 0.2071, 0.3666]], "relaxed_in": "r²SCAN", "starting_structure": "a calculated one from the Materials Project"}, "ground_state": {"method": "r²SCAN", "program": "dft", "energy_above_hull_meV_per_atom": 0, "band_gap_eV": 2.88, "band_gap_with_spin_orbit_eV": 2.9, "magnetic_order": "none"}, "notes_on_the_results": {"on_the_method": {"known_error": "In our tests on ten ionic halides to which it gave 4 to 6 eV, HSE06 was 1.1 to 2.6 eV narrower than the measured band gap."}}, "run_times": {"this_property": ["HSE06 single point with band energies (36 atoms, 30 k-points, bands at 7 k-points): 44 s on 32 vCPUs (AMD EPYC).", "HSE06 single point with band energies (36 atoms, 12 k-points, bands at 1 k-point): 23 s on 16 vCPUs (AMD EPYC).", "HSE06+SOC single point with band energies (36 atoms, 12 k-points, bands at 1 k-point): 1.7 min on 32 vCPUs (AMD EPYC).", "Together these used 84 vCPU-minutes."]}}